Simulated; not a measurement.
{"formula": "V2Ru3Ge", "space_group": "Cmmm", "property": "orbital make-up of the electronic states", "method": {"name": "r²SCAN, with Löwdin's projections of the states", "program": "our DFT code", "known_error": "In our tests on 61 crystals, our DFT code and VASP agreed within 0.05 eV on a centre and 1 point on a share nine times in ten, but another choice of orbitals often changes a share by 10 to 60% of itself, and typically moves a centre by 0.1 eV, or by 0.3 for an early metal's d and 0.7 for a metal's p."}, "notes": ["Our DFT code projects the states on free atoms' orbitals, made orthogonal by Löwdin's method, and our own script averages over energy, so counts and shares are approximate.", "A shell's centre is the mean energy of the middle 80% of its filled states, over all its element's atoms, and its marks are the means around their 10% and 90% points. Its count includes its share of the bonds, so a formally empty shell has one too.", "Energies are from the Fermi level, and states are counted down to −12 eV, or −17 for V 3d, Ge 4s and Ge 4p. A shell may have gaps between its marks, so its centre is a mean and needn't be a level. Weight in a distant band can pull a mark far out, and the centre too.", "Densities of states are of both spins, and are converged to about 5%, except beside narrow peaks and in dips. Those at the Fermi level are averaged over about 0.1 eV, so beside a steep edge they take in its tail.", "The rest of the states lies in shells that aren't named, such as most elements' outer s, or in no orbital, as between the atoms. Most metals' empty p shells aren't projected on, so their neighbours' counts and shares take in part of that weight.", "The remaining notes are on the crystal's structure and ground state.", "r²SCAN can give a metal moments that are too large, or that the real one lacks, and can choose the wrong order."], "caution": "The crystal's structure or ground state is in some doubt; see the notes after the results.", "structure": {"cell": {"a": 4.213, "b": 12.675, "c": 6.031}, "sites": [["V", "2a", 0, 0, 0], ["V", "2d", 0, 0, 0.5], ["V", "4i", 0, 0.3326, 0], ["Ru", "4l", 0, 0.5, 0.2482], ["Ru", "8n", 0, 0.1679, 0.2541], ["Ge", "4j", 0, 0.3393, 0.5]], "relaxed_in": "r²SCAN", "starting_structure": "a calculated one from the Alexandria database"}, "values": {"filled_shells": {"V 3d": {"electrons_per_atom": 3.7, "centre_eV": -2.64, "lower_mark_eV": -5.0, "upper_mark_eV": -0.3}, "Ru 4d": {"electrons_per_atom": 7.4, "centre_eV": -3.4, "lower_mark_eV": -5.5, "upper_mark_eV": -1.6}, "Ge 4s": {"electrons_per_atom": 1.3, "centre_eV": -10.38, "lower_mark_eV": -11.9, "upper_mark_eV": -4.3}, "Ge 4p": {"electrons_per_atom": 2.8, "centre_eV": -5.06, "lower_mark_eV": -7.1, "upper_mark_eV": -2.0}}, "states_at_the_fermi_level_per_eV_per_atom": 0.47, "mean_states_per_eV_per_atom_in_ranges_from_the_fermi_level": {"−1.5 to 0 eV": 0.5, "−0.3 to 0 eV": 0.51, "0 to 0.3 eV": 0.59, "0 to 1.5 eV": 1.34}, "shares_at_the_fermi_level_percent": {"V 3d": 69, "Ru 4d": 26, "Ge 4p": 1, "Ge 4s": 1, "the rest": 3}, "states_at_the_fermi_level_per_eV_per_atom_of_its_element": {"V 3d": 0.96, "Ru 4d": 0.24, "Ge 4s": 0.036, "Ge 4p": 0.038}}, "ground_state": {"method": "r²SCAN", "program": "our DFT code", "energy_above_hull_meV_per_atom": 32, "magnetic_order": "ferrimagnetic", "kind_of_order_is_decided_in_this_method": false}, "notes_on_the_results": {"notes": ["Within 1.5 eV of the Fermi level the density of states, per eV and atom and averaged over about 0.1 eV, is highest (2.13) at +0.65 eV. Within 1.5 eV of the Fermi level it is lowest (0.32) at −0.70 eV.", "The remaining notes are on the crystal's structure and ground state.", "The magnetic order is undecided, since the lowest states are too close to rank with confidence."]}, "run_times": {"this_property": ["Our DFT code, r²SCAN single point with density of states (12 atoms, 486 k-points, 3,179-point k-mesh for the density of states, spin-polarised): 2.3 min on 16 vCPUs (AMD EPYC)."]}}